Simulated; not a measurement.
{"formula": "La2O3", "space_group": "P-3m1", "property": "a dopant's or impurity's charge states, levels and formation energy", "of": {"defect": "Sc on La's site"}, "series": ["Guests on La's site in La2O3 (P-3m1)", "Sc on La's site in different crystals"], "results": {"r²SCAN": {"method": {"name": "r²SCAN supercell at one k-point, searched from several starting structures in PBEsol, corrected for its size, and set against HSE06's band edges, with the energies of the states that are stable or nearly so from a larger supercell of 120 atoms", "program": "VASP 6.6.1 for the supercells and the alignment of the band edges, and our DFT code for the host's permittivities, gap in HSE06 and competing phases, with our own scripts for the search, the relaxations and the size correction", "known_error": "As it's run here, against 16 measured levels of s and p elements on a site (12 in Si or Ge), this method was 0.09 eV off on average, or 7% of the gap (34% at worst), where guessing mid-gap is 31% off. That passed our mark. It gave no value for 2 more. The tests of the method as it's run here weren't blind: the calculation, and our rules for which values count, were refined after results on those cases had been seen, though nothing was fitted to them. Formation energies were checked only for 8 interstitial 3d metals in Si, and were 0.43 eV (16%) from measured ones on average, and mostly too low.", "formation_energies": "They are VASP's, all lowered by 0.17 eV, which is our DFT code's difference from it on single points at a charge of 0, each with its own elements. That is because VASP's PAW files here are lighter."}, "values": {"host_band_gap_in_HSE06_eV": 5.28, "stable_charges": [2, 0, -1], "further_charges_may_be_stable": true, "transition_levels": [{"charges": "+2/0", "above_valence_band_eV": 0.83, "below_conduction_band_eV": 4.45}, {"charges": "0/-1", "above_valence_band_eV": 4.82, "below_conduction_band_eV": 0.47}], "formation_energy_with_fermi_level_at_valence_band_top_eV": {"+2": -0.49, "0": 1.17, "-1": 5.99}, "formation_energy_with_fermi_level_in_mid_gap_eV": 1.17, "growth_for_these_energies": {"favours_the_defect": "most", "chemical_potentials_from_elements_at_0_K_eV": {"Sc": -0.79, "La": 0.0}, "in_equilibrium_with": ["solid LaScO₃ from the Materials Project"]}, "unpaired_electrons": {"+2": 0, "0": 0, "-1": 1}}, "bader_charges": {"method": "Bader's partition of r²SCAN's density in our DFT code, on VASP's structures and spins, in units of e. They are usually much smaller than formal charges.", "doubt": "For this defect, or for many in silicon, our DFT code warned of the partition, or left some electrons in basins without a nucleus. So all these charges may be far off.", "by_the_cell's_charge": {"+2": {"guest": 2.05, "atom_that_it_replaces": 2.09, "nearest_neighbours": [{"element": "O", "count": 5, "mean_charge": -1.13, "in_the_perfect_crystal": -1.38}]}, "0": {"guest": 2.02, "atom_that_it_replaces": 2.09, "nearest_neighbours": [{"element": "O", "count": 4, "mean_charge": -1.38, "in_the_perfect_crystal": -1.37}]}, "−1": {"guest": 2.01, "atom_that_it_replaces": 2.09, "nearest_neighbours": [{"element": "O", "count": 4, "mean_charge": -1.39, "in_the_perfect_crystal": -1.37}]}, "−2": {"guest": 2.0, "atom_that_it_replaces": 2.09, "nearest_neighbours": [{"element": "O", "count": 4, "mean_charge": -1.39, "in_the_perfect_crystal": -1.37}]}}}, "second_code": {"method": "Our DFT code repeated the stable states in r²SCAN as single points on VASP's structures and spins, with its own PAW files and its own energies of the elements. It then searched each for a lower electronic state, with the spin free and the atoms held. The structures, the band edges, any change in a larger supercell and any hydrogen-like estimate are taken from the first calculation, so those aren't checked.", "levels_above_valence_band": {"(+2/0)": {"VASP_eV": 0.83, "dft_eV": 0.85, "difference_as_percent_of_the_gap": 0.4}, "(0/−1)": {"VASP_eV": 4.82, "dft_eV": 4.8, "difference_as_percent_of_the_gap": -0.2}}, "formation_energy_from_the_elements_in_mid_gap": {"dft_eV": 0.39, "difference_as_percent": -29.9}, "search_by_charge": {"+2": "It found no state more than 0.05 eV lower.", "0": "It found no state more than 0.05 eV lower.", "−1": "It found no state more than 0.05 eV lower.", "−2": "It found no state more than 0.05 eV lower."}}, "g0w0": {"method": "Our DFT code ran G₀W₀ from r²SCAN, without spin–orbit coupling, on the host's own cell, with a k-mesh of 5×5×4, and on the defect's closed shells, with the supercell's 60 sites and one k-point. A closed shell's quasiparticle gives the level with the atoms held, and our own code corrects that for the cell's size, taking its charge as a point. VASP's energy of the relaxation that follows is added where an electron leaves, and subtracted where one arrives. A level that takes several electrons at once is the mean of its steps. These levels weren't converged in the cell's size or checked against measurements, and a d or f level can depend strongly on the functional from which G₀W₀ starts.", "host's_gap_eV": 5.56, "levels": {"(+2/0)": {"r²SCAN's_level_as_percent_of_HSE06's_gap": 16, "no_value_in_G₀W₀": "Some of the charge went to a band."}}}}, "HSE06": {"method": {"name": "HSE06 supercell at one k-point, with the atoms relaxed from where r²SCAN left them after a search in PBEsol, and corrected for its size, with r²SCAN's changes of energy in a larger supercell of 120 atoms", "program": "Our DFT code, after the semilocal runs in VASP 6.6.1, with our own scripts for the search, the relaxations and the size correction", "known_error": "As it's run here, against 18 measured levels of s and p elements on a site (13 in Si or Ge), this method was 0.08 eV off on average, or 9% of the gap (36% at worst), and mostly too high, where guessing mid-gap is 32% off. That passed our mark. The tests of the method as it's run here weren't blind: the calculation, and our rules for which values count, were refined after results on those cases had been seen, though nothing was fitted to them."}, "values": {"host_band_gap_eV": 5.23, "stable_charges": [2, 0, -1, -2], "transition_levels": [{"charges": "+2/0", "above_valence_band_eV": 0.97, "below_conduction_band_eV": 4.26}, {"charges": "0/-1", "above_valence_band_eV": 4.89, "below_conduction_band_eV": 0.34}, {"charges": "-1/-2", "above_valence_band_eV": 4.95, "below_conduction_band_eV": 0.29}], "further_charges_may_be_stable": true}}, "DD-RSH-CAM": {"method": {"name": "DD-RSH-CAM supercell at one k-point, with the atoms relaxed from where r²SCAN left them after a search in PBEsol, and corrected for its size, with r²SCAN's changes of energy in a larger supercell of 120 atoms", "program": "Our DFT code, after the semilocal runs in VASP 6.6.1, with our own scripts for the search, the relaxations and the size correction", "known_error": "As it's run here, against 16 measured levels of s and p elements on a site (13 in Si or Ge), this method was 0.10 eV off on average, or 10% of the gap (42% at worst), and mostly too high, where guessing mid-gap is 31% off. That passed our mark. It gave no value for 2 more. The tests of the method as it's run here weren't blind: the calculation, and our rules for which values count, were refined after results on those cases had been seen, though nothing was fitted to them."}, "values": {"host_band_gap_eV": 6.23, "stable_charges": [2, 0, -1, -2], "transition_levels": [{"charges": "+2/0", "above_valence_band_eV": 1.76, "below_conduction_band_eV": 4.47}, {"charges": "0/-1", "above_valence_band_eV": 5.59, "below_conduction_band_eV": 0.64}, {"charges": "-1/-2", "above_valence_band_eV": 5.62, "below_conduction_band_eV": 0.61}], "further_charges_may_be_stable": true}}}, "formation_energy_from_the_elements_in_mid_gap": {"about": "The guest comes from its element at 0 K, and any atom that it replaces returns to its own, so no compound limits their chemical potentials. The Fermi level is in the middle of HSE06's gap, and each method has its own lowest charge there. The elements have r²SCAN's structures and magnetic orders in each method, but for weak moments and moves worth under 0.05 eV, and any change that r²SCAN found in a larger supercell is added in each. Unless it's noted otherwise, the r²SCAN and rev-vdW-DF2 values are VASP's, shifted by our DFT code's difference from it on single points in r²SCAN. The HSE06 value comes from the same code and supercells as its levels, with no dispersion forces. The rev-vdW-DF2 value comes from single points in VASP on r²SCAN's structures and spins, at each charge within 0.5 eV of the lowest in r²SCAN. HSE06's and rev-vdW-DF2's formation energies haven't been checked against measurements. HSE06's value rests on elemental La and Sc, and a hybrid is poorly suited to a metal with partly filled d bands.", "r²SCAN": {"program": "VASP, shifted towards our DFT code", "charge": 0, "energy_eV": 0.39}, "HSE06": {"program": "our DFT code", "charge": 0, "energy_eV": 0.28, "by_charge_with_fermi_level_at_valence_band_top_eV": {"+2": -1.66, "0": 0.28, "−1": 5.17, "−2": 10.12}}, "rev-vdW-DF2": {"program": "VASP, shifted towards our DFT code", "charge": 0, "energy_eV": 0.34}, "agreement": {"on_the_sign": "they agree", "spread_eV": 0.11, "spread_as_percent_of_the_mean_size": 33}}, "explaining_quantities": {"about": "These are for the first supercell, and the charges that came out stable, except those whose energy is only an estimate. Each functional relaxes from the last one's structure, and stops once it's predicted to gain under 8 meV more (16 in r²SCAN, after its first step), so distances may be a few hundredths of an Å off its own minimum, or still the last one's. One k-point can split bonds that should be equal, by as much as 6% for a soft centre in a narrow gap, and so a splitting of that size doesn't show a real distortion. A guest's move off its site may be false too. Orbitals are Kohn–Sham ones at the supercell's one k-point, which misses the band edges, and count from that functional's own valence-band top with no correction for the cell's charge, so they aren't transition levels. The nearest atoms needn't all be bonded.", "host_band_edges_on_r²SCAN's_structure_with_the_mean_potentials_aligned": {"r²SCAN": {"valence_band_top_eV": 0.0, "conduction_band_bottom_eV": 4.24}, "HSE06": {"valence_band_top_eV": -0.69, "conduction_band_bottom_eV": 4.59}}, "host_static_permittivity_in_r²SCAN_principal_values": [26.0, 26.0, 26.7], "r²SCAN": {"moments_and_shares": "within VASP's atomic spheres", "nearest_atoms_of_the_replaced_atom_Å": {"O": [2.36, 2.36, 2.36, 2.45, 2.73, 2.73, 2.73]}, "by_charge": {"+2": {"nearest_atoms_Å": {"O": [2.0, 2.01, 2.03, 2.12, 2.2, 3.04, 3.44]}, "guest_off_its_site_Å": 0.43, "largest_move_of_a_host_atom_Å": 1.17, "the_cell's_moment_μB": 0, "highest_filled_orbital": {"eV": -0.04, "percent_on_the_guest": 0}, "lowest_empty_orbital": {"eV": 3.42, "percent_on_the_guest": 0}}, "0": {"nearest_atoms_Å": {"O": [2.02, 2.03, 2.03, 2.03, 3.24, 3.25, 3.25]}, "guest_off_its_site_Å": 0.48, "largest_move_of_a_host_atom_Å": 0.25, "the_cell's_moment_μB": 0, "highest_filled_orbital": {"eV": -0.03, "percent_on_the_guest": 0}, "lowest_empty_orbital": {"eV": 4.34, "percent_on_the_guest": 3}}, "-1": {"nearest_atoms_Å": {"O": [2.01, 2.02, 2.03, 2.03, 3.2, 3.21, 3.27]}, "guest_off_its_site_Å": 0.47, "largest_move_of_a_host_atom_Å": 0.32, "the_cell's_moment_μB": 1, "moment_on_the_guest_μB": 0.01, "highest_filled_orbital": {"eV": 3.51, "percent_on_the_guest": 2}, "lowest_empty_orbital": {"eV": 4.24, "percent_on_the_guest": 3}}, "-2": {"is_settled": false, "nearest_atoms_Å": {"O": [2.0, 2.03, 2.03, 2.03, 3.16, 3.17, 3.29]}, "guest_off_its_site_Å": 0.47, "largest_move_of_a_host_atom_Å": 0.37, "the_cell's_moment_μB": 0, "highest_filled_orbital": {"eV": 3.68, "percent_on_the_guest": 2}, "lowest_empty_orbital": {"eV": 4.39, "percent_on_the_guest": 2}}}}, "HSE06": {"moments_and_shares": "Hirshfeld's and Voronoi's, in our DFT code", "nearest_atoms_of_the_replaced_atom_Å": {"O": [2.36, 2.36, 2.36, 2.44, 2.73, 2.73, 2.73]}, "by_charge": {"+2": {"nearest_atoms_Å": {"O": [2.0, 2.02, 2.11, 2.19, 3.06, 3.45]}, "guest_off_its_site_Å": 0.43, "largest_move_of_a_host_atom_Å": 1.18, "the_cell's_moment_μB": 0, "highest_filled_orbital": {"eV": -0.04, "percent_on_the_guest": 0}, "lowest_empty_orbital": {"eV": 4.83, "percent_on_the_guest": 1}}, "0": {"nearest_atoms_Å": {"O": [2.01, 2.02, 2.02, 2.02, 3.26, 3.26, 3.27]}, "guest_off_its_site_Å": 0.5, "largest_move_of_a_host_atom_Å": 0.26, "the_cell's_moment_μB": 0, "highest_filled_orbital": {"eV": -0.02, "percent_on_the_guest": 0}, "lowest_empty_orbital": {"eV": 5.38, "percent_on_the_guest": 2}}, "-1": {"nearest_atoms_Å": {"O": [2.0, 2.01, 2.02, 2.02, 3.21, 3.22, 3.28]}, "guest_off_its_site_Å": 0.48, "largest_move_of_a_host_atom_Å": 0.33, "the_cell's_moment_μB": 1, "moment_on_the_guest_μB": 0.01, "highest_filled_orbital": {"eV": 4.08, "percent_on_the_guest": 1}, "lowest_empty_orbital": {"eV": 5.3, "percent_on_the_guest": 2}}, "-2": {"nearest_atoms_Å": {"O": [1.98, 2.01, 2.02, 2.02, 3.17, 3.19, 3.31]}, "guest_off_its_site_Å": 0.47, "largest_move_of_a_host_atom_Å": 0.38, "the_cell's_moment_μB": 0, "highest_filled_orbital": {"eV": 4.22, "percent_on_the_guest": 1}, "lowest_empty_orbital": {"eV": 5.46, "percent_on_the_guest": 1}}}}, "DD-RSH-CAM": {"moments_and_shares": "Hirshfeld's and Voronoi's, in our DFT code", "nearest_atoms_of_the_replaced_atom_Å": {"O": [2.36, 2.36, 2.36, 2.44, 2.73, 2.73, 2.73]}, "by_charge": {"+2": {"nearest_atoms_Å": {"O": [2.01, 2.09, 2.16, 3.13], "La": [3.46]}, "guest_off_its_site_Å": 0.44, "largest_move_of_a_host_atom_Å": 1.25, "the_cell's_moment_μB": 0, "highest_filled_orbital": {"eV": -0.05, "percent_on_the_guest": 0}, "lowest_empty_orbital": {"eV": 6.12, "percent_on_the_guest": 1}}, "0": {"nearest_atoms_Å": {"O": [2.0, 2.01, 2.01, 2.01, 3.28, 3.28, 3.28]}, "guest_off_its_site_Å": 0.5, "largest_move_of_a_host_atom_Å": 0.26, "the_cell's_moment_μB": 0, "highest_filled_orbital": {"eV": -0.03, "percent_on_the_guest": 0}, "lowest_empty_orbital": {"eV": 6.42, "percent_on_the_guest": 2}}, "-1": {"nearest_atoms_Å": {"O": [2.0, 2.01, 2.01, 3.23, 3.24, 3.3]}, "guest_off_its_site_Å": 0.49, "largest_move_of_a_host_atom_Å": 0.33, "the_cell's_moment_μB": 1, "moment_on_the_guest_μB": 0.01, "highest_filled_orbital": {"eV": 4.42, "percent_on_the_guest": 1}, "lowest_empty_orbital": {"eV": 6.31, "percent_on_the_guest": 2}}, "-2": {"nearest_atoms_Å": {"O": [1.97, 2.0, 2.01, 3.23, 3.23, 3.36]}, "guest_off_its_site_Å": 0.51, "largest_move_of_a_host_atom_Å": 0.39, "the_cell's_moment_μB": 0, "highest_filled_orbital": {"eV": 4.55, "percent_on_the_guest": 1}, "lowest_empty_orbital": {"eV": 6.52, "percent_on_the_guest": 0}}}}}, "structure": {"host": {"relaxed_in": "r²SCAN", "relaxed_by": "our DFT code", "cell": {"a": 3.935, "c": 6.127}, "sites": [["La", "2d", "1/3", "2/3", 0.2462], ["O", "1a", 0, 0, 0], ["O", "2d", "1/3", "2/3", 0.6461]], "starting_structure": "a calculated one from the Materials Project"}, "defect_in_r²SCAN": {"supercell_vectors_Å": [[7.871, 0.0, -6.127], [-3.935, 6.816, -6.127], [3.935, 6.816, 6.127]], "the_16_nearest_atoms_from_the_guest_by_charge_Å": {"+2": [["O", 1.66, -1.09, 0.24], ["O", -0.22, -0.08, 2.0], ["O", -0.1, 2.02, 0.18], ["O", -1.81, -1.09, -0.19], ["O", -0.87, -1.55, -1.29], ["O", 2.03, 1.05, -2.01], ["O", -2.43, 1.29, -2.06], ["La", 1.74, -1.23, 2.78], ["La", -0.19, 2.21, 2.74], ["La", 3.73, -0.05, -0.36], ["La", -2.14, -1.19, 2.9], ["La", 1.81, 3.37, -0.36], ["La", 1.82, -3.45, -0.37], ["La", -2.13, 3.31, -0.41], ["La", -0.23, 2.21, -3.35], ["O", -0.21, -0.06, -4.04]], "0": [["O", 0.0, 0.0, 2.02], ["O", 1.75, -1.02, 0.13], ["O", 0.0, 2.02, 0.13], ["O", -1.76, -1.0, 0.13], ["O", 2.15, 1.2, -2.11], ["O", -2.12, 1.27, -2.1], ["O", -0.04, -2.47, -2.11], ["La", -1.98, -1.12, 2.69], ["La", 1.96, -1.15, 2.69], ["La", 0.02, 2.28, 2.69], ["La", 3.88, 0.01, -0.47], ["La", -1.94, -3.36, -0.48], ["La", -1.95, 3.36, -0.47], ["La", 1.96, 3.37, -0.5], ["La", 1.94, -3.38, -0.5], ["La", -3.9, 0.01, -0.5]], "-1": [["O", 0.01, 2.01, 0.11], ["O", -0.02, 0.05, 2.02], ["O", 1.76, -1.0, 0.17], ["O", -1.77, -0.98, 0.13], ["O", 0.01, -2.45, -2.06], ["O", 2.11, 1.18, -2.1], ["O", -2.14, 1.33, -2.08], ["La", -1.99, -1.09, 2.68], ["La", 1.96, -1.11, 2.7], ["La", 0.02, 2.39, 2.63], ["La", 1.92, -3.35, -0.48], ["La", -1.93, -3.35, -0.49], ["La", 3.87, 0.05, -0.47], ["La", -3.89, 0.07, -0.5], ["La", -1.91, 3.41, -0.42], ["La", 1.89, 3.44, -0.44]], "-2, not settled": [["O", -1.73, -0.99, 0.07], ["O", -0.06, -0.07, 2.02], ["O", -0.03, 2.02, 0.2], ["O", 1.73, -1.07, 0.1], ["O", 2.08, 1.26, -2.02], ["O", -2.02, 1.23, -2.11], ["O", -0.1, -2.55, -2.08], ["La", 1.92, -1.21, 2.67], ["La", -0.04, 2.22, 2.72], ["La", -2.14, -1.21, 2.58], ["La", 1.92, 3.32, -0.47], ["La", 3.85, -0.01, -0.51], ["La", -1.99, 3.31, -0.46], ["La", 1.86, -3.43, -0.51], ["La", -2.03, -3.35, -0.39], ["La", -3.96, -0.14, -0.41]]}}}, "notes": {"on all the methods": ["Charges from +2 to −2 were calculated, in a supercell of 60 atoms whose images lie 10.0 Å apart. There, at one mean-value k-point, away from Γ, VASP relaxed 86 defect structures with PBEsol, and then, with r²SCAN, the best at each charge that the defect held. A relaxation stops, often at its first step in the second functional, once it is predicted to gain under 4 meV more in the first or 8 meV in the second (16 after its first step), and that gain is counted. One that runs out of steps may have up to 50 meV left. The size correction (after Kumagai and Oba) uses a static permittivity of 26 to 27 by axis. Of the structures in PBEsol, 60 began from random distortions, at charges of +2, +1, 0, −1 and −2, and 22 of these came to no usable end. Where PBEsol left other forms near the best there, the lowest few were relaxed in r²SCAN too. Last, six in PBEsol began from the best structure of a nearby charge. That stage found no clearly lower state that is counted.", "An electron that might trap itself beside it wasn't sought.", "This Sc has no valence electron left to give once the defect's charge is 0, so at +2 the further holes are on the host's atoms.", "Only the nearest neighbours are listed, so longer bonds may be left out.", "Every value leaves out spin–orbit coupling, which in r²SCAN hardly changes the host's gap.", "The host was relaxed with its symmetry kept. On a coarser k-mesh that both codes took, VASP's gap with the supercell's PAW files differs from our DFT code's in HSE06 by +0.012 eV (+0.2%), and in DD-RSH-CAM by +0.013 eV (+0.2%).", "DD-RSH-CAM's share of exact exchange comes from the electronic permittivity in r²SCAN, and wasn't made self-consistent. Fitted to the screening in the random-phase approximation on r²SCAN's bands, its inverse range is 1.44 Å⁻¹.", "The search can still miss a lower structure. In 91 settled defects of a random sample, twelve further random starting structures at each charge that they held lowered the least energy at some Fermi level by over 0.1 eV in 11, in r²SCAN's first supercell. The median of those falls was 0.4 eV (17% of the gap), and the largest 1.9 eV. Counting unstable charges too, 27 of 424 states fell by over 0.1 eV. This record's values include no such further random structures.", "To scale any error here, 0.1 eV is 1.9% of this crystal's gap in HSE06. The tests and other runs of ours that the methods' notes cite mostly used earlier builds of the programs."], "on r²SCAN": ["Aligned by the mean electrostatic potential, HSE06's valence-band top lies 0.69 eV below r²SCAN's, and its conduction-band bottom 0.35 eV above r²SCAN's, whose gap is 4.24 eV with the supercell's settings. Unless it is said below, a deep level stays put while those edges move, so its depth changes by that edge's shift.", "With r²SCAN, VASP also relaxed the states that are stable or nearly so in a larger supercell, of 120 atoms whose images lie 13.6 Å apart, and corrected them likewise. That changed their energies by +0.10 eV at +2, +0.01 eV at +1, +0.01 eV at +1 with the hole trapped, +0.01 eV at 0, −0.01 eV at −1 and −0.03 eV at −2. The results include those changes, while the structures and the relaxation that follows a capture are the first cell's. Any other charge takes the change of the nearest one that was repeated without a trapped carrier. Counting from the valence-band top, the first cell alone gave (+2/0) at 0.87 eV; (0/−1) at 4.84 eV; (−1/−2) at 4.95 eV. Not all of that is settled.", "The level (+2/0) takes more than one electron at once, but there the charge +1 lies 0.10 eV higher with its hole self-trapped (and its self-interaction taken out), so near that a negative U isn't shown. It isn't clear whether one of its orbitals shifts with a band edge from r²SCAN to HSE06, which leaves its level (−1/−2) unsettled.", "At a charge of 0, it has 4 O at 2.03 Å, where La had 7 O at 2.37 to 2.73 Å (of which 3 O are now 3.25 Å away), and lies 0.5 Å off the site. At a charge of −1, with one unpaired electron and 67% of the atoms' spin on six La, it has 4 O at 2.02 Å, where La had 7 O at 2.37 to 2.73 Å (of which 3 O are now 3.20 to 3.27 Å away), and lies 0.5 Å off the site. At a charge of +2, it has 5 O at 2.00 to 2.20 Å, where La had 7 O at 2.37 to 2.73 Å (of which 2 O are now 3.04 to 3.44 Å away), and lies 0.4 Å off the site, and one O atom has moved 1.2 Å towards the defect's site, and two O have formed a bond of 1.52 Å. At a charge of −2, it has 4 O at 2.00 to 2.03 Å, where La had 7 O at 2.37 to 2.73 Å (of which 3 O are now 3.16 to 3.29 Å away), and lies 0.5 Å off the site.", "The following capture's numbers are only for information, and aren't settled, since one of its two states is never stable. At a charge of +1 the defect can capture an electron from the conduction-band bottom, which frees 4.55 eV. The atoms then move, by 3.1 amu^½ Å in mass-weighted distance, and give 0.96 eV to phonons, so the emission peaks at 3.59 eV. Of that relaxation, 0.35 eV is the correction for the cell's size, mostly for the ions' polarisation beyond it. The motion and its forces are only those within the cell. By the forces that set off that motion, the phonons' mean energy is 42 meV, and so the Huang–Rhys factor is 23. That makes the band 0.47 eV wide at half its height in the cold, and 0.58 eV at 300 K. The two states' parabolas cross 3.4 eV up, which is the classical barrier to capture without light. Any error in HSE06's gap passes into these energies. This capture is at the level (+1/0), 0.73 eV above the valence-band top and 4.55 eV below the conduction-band bottom. That isn't among the levels above, since the state at a charge of +1 misses being stable by 0.10 eV where it comes nearest. In that state the hole traps itself. 73% of its orbital is on one O, with 6% on another O nearby. The first O's 5 bonds to La, of 2.48 to 2.77 Å, lengthen by between 0.03 and 0.19 Å. Farther out, one O at 3.18 Å moves most, by 0.18 Å inwards.", "Where Sc has a partly filled d or f shell, its levels are less sure, since r²SCAN misplaces such a shell. Much of the conduction-band bottom lies on La, whose 4f levels r²SCAN misplaces, so the defect's levels are less sure than usual.", "The energy at a charge of −2 turns on whether one of its orbitals shifts with a band edge from r²SCAN to HSE06, so neither that nor its levels are settled. Whether a charge more negative than −1 is stable isn't known, since that turns on an energy that this method can't give.", "These numbers aren't settled, and are only for information. With the Fermi level at the valence-band top, the formation energy came out at 10.91 eV at a charge of −2. Counted from the valence-band top, the runs put the level (−1/−2) at 4.92 eV.", "With the Fermi level at the valence-band top, the formation energy is 0.44 eV at a charge of +1. By these runs that charge is never stable.", "O₂ is taken as no richer than at 1000 K and 1 bar, and all else is at 0 K. With the Fermi level less than 0.25 eV above the valence-band top its energy is below zero, so it would form until it had pushed the Fermi level back.", "By this method, but for the move of the valence-band top to HSE06's, the last hole at a charge of +2 is bound hardly more deeply, if at all, than one that traps itself in the perfect crystal, which gains 0.55 eV with its self-interaction avoided. So it may belong or pass to the host, and that charge may not be stable. HSE06 often makes so wide a gap too narrow, by a few tenths of an eV or, in the widest, by over 2 eV, so levels may lie further from one edge or both than is given, and one just inside the true gap may be missed. The edges' error also passes into the formation energies of charged states, and of those with a shallow or localised carrier.", "At a charge of +2, some of the holes are in a bond between the host's own O atoms. In r²SCAN the lowest such bond that we found in the perfect crystal, calculated likewise, has its own level (+2/0) 0.62 eV above the valence-band top. To move two of the defect's holes into one far away would cost 0.43 eV at +2.", "The chemical potentials rest on energies at 0 K in r²SCAN, by our DFT code, of the elements, the host and any competing phases, each relaxed within its symmetry and searched for lower magnetic states in small cells. Those phases were picked from lists of known and predicted crystals by earlier calculations and learned potentials' estimates, so one may have been missed. Unmeasured cells that seem to be only the host with a little of the guest weren't counted.", "The formation energy depends only on the difference between the two chemical potentials, and other pairs may give the same."], "on HSE06": ["Our DFT code then relaxed the perfect cell and six of the defect's structures in HSE06, on the same lattice. The perfect cell's atoms moved by up to 0.01 Å, which gained 0.01 eV, and the defect's structures were given the same moves beforehand. The valence-band top and the gap of 5.23 eV are HSE06's by our DFT code for the crystal's own cell, whose atoms were relaxed likewise, but on a k-mesh and with its symmetry kept. That narrowed the gap by 0.05 eV.", "At each structure's end our DFT code searched for a lower electronic state, with the net spin free. The atoms were held in that search, so it can miss a state that is lower only once they have moved. For the states that count it found none more than 0.03 eV lower.", "With r²SCAN, VASP also relaxed the states that are stable or nearly so in a larger supercell, of 120 atoms whose images lie 13.6 Å apart, and corrected them likewise. That changed their energies by +0.10 eV at +2, +0.01 eV at +1, +0.01 eV at 0, −0.01 eV at −1 and −0.03 eV at −2. HSE06 wasn't run in that cell, and its energies at those charges are given the same changes. Any other charge takes the change of the nearest one that was repeated without a trapped carrier. Where its own hole is spread and not trapped, that state takes the change of the one without it.", "As the Fermi level rises through the gap, the defect's charge goes from +2 to 0, then −1, then −2. (+2/0) lies 0.97 eV above the valence-band top and 4.26 eV below the conduction-band bottom. It takes more than one electron at once (negative U), and there the charge +1 lies 0.40 eV higher. (0/−1) lies 4.89 eV above the valence-band top and 0.34 eV below the conduction-band bottom. (−1/−2) lies 4.95 eV above the valence-band top and 0.29 eV below the conduction-band bottom.", "Counting from the valence-band top, the study from r²SCAN's energies, in HSE06's gap of 5.28 eV on r²SCAN's structure, has (+2/0) at 0.83 eV; (0/−1) at 4.82 eV; (−1/−2) at 4.92 eV. Not all of that study's levels are settled.", "At a charge of 0, it has 4 O at 2.02 Å, where La had 7 O at 2.36 to 2.73 Å (of which 3 O are now 3.26 Å away), and lies 0.5 Å off the site. At a charge of −1, with one unpaired electron and 71% of the atoms' spin on six La, it has 4 O at 2.01 Å, where La had 7 O at 2.36 to 2.73 Å (of which 3 O are now 3.21 to 3.28 Å away), and lies 0.5 Å off the site. At a charge of −2, it has 4 O at 1.98 to 2.02 Å, where La had 7 O at 2.36 to 2.73 Å (of which 3 O are now 3.17 to 3.31 Å away), and lies 0.5 Å off the site.", "The defect's own relaxation in HSE06 gained 0.05 eV at +2, 0.03 eV at +1, 0.03 eV at 0, 0.02 eV at −1 and 0.03 eV at −2.", "The following capture's numbers are only for information, and aren't settled, since one of its two states isn't counted as stable. At a charge of +2 the defect can capture an electron from the conduction-band bottom, which frees 3.86 eV. The atoms then move, by 7.0 amu^½ Å in mass-weighted distance, and give 3.35 eV to phonons, so the emission peaks at 0.52 eV. Of that relaxation, 0.32 eV is the correction for the cell's size, mostly for the ions' polarisation beyond it. The motion and its forces are only those within the cell. Any error in HSE06's gap passes into these energies. So this capture's relaxation may include a step from one well to another, which one pair of parabolas doesn't describe, and no phonon energy, Huang–Rhys factor, barrier or width is given. This capture is at the level (+2/+1), 1.37 eV above the valence-band top and 3.86 eV below the conduction-band bottom. That isn't among the levels above, since the state at a charge of +1 misses being stable by 0.40 eV where it comes nearest.", "Where Sc has a partly filled d or f shell, its levels are less sure, since its starting structures and spins come from semilocal functionals, and a hybrid too can misplace such a shell. Much of the conduction-band bottom lies on La, whose 4f levels r²SCAN misplaces, so the defect's levels are less sure than usual. That near the conduction-band bottom, and at so high a charge, (−1/−2) may not lie in the gap at all, given the error of the correction for the cell's size.", "The charge −1 is stable by only 0.03 eV, which is within this method's error, so it may not be stable at all. In the study in r²SCAN, but for the move of the valence-band top to HSE06's, the last hole at a charge of +2 is bound hardly more deeply, if at all, than one that traps itself in the perfect crystal, which gains 0.55 eV with its self-interaction avoided. So it may belong or pass to the host, and that charge may not be stable. HSE06 often makes so wide a gap too narrow, by a few tenths of an eV or, in the widest, by over 2 eV, so levels may lie further from one edge or both than is given, and one just inside the true gap may be missed.", "The search didn't go past a charge of +2, at which two O are bonded to each other. Such a state can often take a further hole, so a higher charge may be stable.", "At a charge of +2, some of the holes are in a bond between the host's own O atoms. In HSE06 the lowest such bond that we found in the perfect crystal, calculated likewise, has its own level (+2/0) 0.79 eV above the valence-band top. To move two of the defect's holes into one far away would cost 0.37 eV at +2."], "on DD-RSH-CAM": ["Our DFT code then relaxed the perfect cell and six of the defect's structures in DD-RSH-CAM, on the same lattice. The perfect cell's atoms moved by up to 0.01 Å, which gained 0.03 eV, and the defect's structures were given the same moves beforehand. The valence-band top and the gap of 6.23 eV are DD-RSH-CAM's by our DFT code for the crystal's own cell, whose atoms were relaxed likewise, but on a k-mesh and with its symmetry kept. That narrowed the gap by 0.07 eV. DD-RSH-CAM's share of exact exchange falls from 100% at short range to 22% at long range, which is the inverse of the crystal's electronic permittivity, and is half way between at 0.3 Å.", "At each structure's end our DFT code searched for a lower electronic state, with the net spin free. The atoms were held in that search, so it can miss a state that is lower only once they have moved. For the states that count it found none more than 0.03 eV lower.", "With r²SCAN, VASP also relaxed the states that are stable or nearly so in a larger supercell, of 120 atoms whose images lie 13.6 Å apart, and corrected them likewise. That changed their energies by +0.10 eV at +2, +0.01 eV at +1, +0.01 eV at 0, −0.01 eV at −1 and −0.03 eV at −2. DD-RSH-CAM wasn't run in that cell, and its energies at those charges are given the same changes. Any other charge takes the change of the nearest one that was repeated without a trapped carrier. Where its own hole is spread and not trapped, that state takes the change of the one without it.", "As the Fermi level rises through the gap, the defect's charge goes from +2 to 0, then −1, then −2. (+2/0) lies 1.76 eV above the valence-band top and 4.47 eV below the conduction-band bottom. It takes more than one electron at once (negative U), and there the charge +1 lies 0.20 eV higher. (0/−1) lies 5.59 eV above the valence-band top and 0.64 eV below the conduction-band bottom. (−1/−2) lies 5.62 eV above the valence-band top and 0.61 eV below the conduction-band bottom.", "Counting from the valence-band top, the study from r²SCAN's energies, in HSE06's gap of 5.3 eV, has (+2/0) at 0.83 eV; (0/−1) at 4.82 eV; (−1/−2) at 4.92 eV. That puts (+2/0) 4.45 eV, (0/−1) 0.47 eV and (−1/−2) 0.36 eV below HSE06's conduction-band bottom. Not all of that study's levels are settled.", "At a charge of 0, it has 4 O at 2.01 Å, where La had 7 O at 2.36 to 2.73 Å (of which 3 O are now 3.28 Å away), and lies 0.5 Å off the site. At a charge of −1, with one unpaired electron and 70% of the atoms' spin on six La, it has 4 O at 2.00 Å, where La had 7 O at 2.36 to 2.73 Å (of which 3 O are now 3.23 to 3.30 Å away), and lies 0.5 Å off the site. At a charge of −2, it has 4 O at 1.97 to 2.01 Å, where La had 7 O at 2.36 to 2.73 Å (of which 3 O are now 3.23 to 3.36 Å away), and lies 0.5 Å off the site.", "The defect's own relaxation in DD-RSH-CAM gained 0.09 eV at +2, 0.05 eV at +1, 0.04 eV at 0, 0.03 eV at −1 and 0.05 eV at −2.", "The following capture's numbers are only for information, and aren't settled, since one of its two states isn't counted as stable. At a charge of +2 the defect can capture an electron from the conduction-band bottom, which frees 4.27 eV. Its luminescence isn't settled, since a carrier has a wide orbital, which in so small a cell gains too much by exchange with itself, so these numbers are only for information. The atoms then move, by 7.4 amu^½ Å in mass-weighted distance, and give 3.66 eV to phonons, so the emission peaks at 0.61 eV. Of that relaxation, 0.31 eV is the correction for the cell's size, mostly for the ions' polarisation beyond it. The motion and its forces are only those within the cell. Any error in DD-RSH-CAM's gap passes into these energies. So this capture's relaxation may include a step from one well to another, which one pair of parabolas doesn't describe, and no phonon energy, Huang–Rhys factor, barrier or width is given. This capture is at the level (+2/+1), 1.96 eV above the valence-band top and 4.27 eV below the conduction-band bottom. That isn't among the levels above, since the state at a charge of +1 misses being stable by 0.20 eV where it comes nearest. In that state, with one unpaired electron and 87% of the atoms' spin on one O, it has 4 O at 1.97 to 2.01 Å, where La had 7 O at 2.36 to 2.73 Å (of which 3 O are now 3.21 to 3.35 Å away), and lies 0.5 Å off the site.", "Where Sc has a partly filled d or f shell, its levels are less sure, since its starting structures and spins come from semilocal functionals, and a hybrid too can misplace such a shell. Much of the conduction-band bottom lies on La, whose 4f levels r²SCAN misplaces, so the defect's levels are less sure than usual.", "The charge −1 is stable by only 0.02 eV, which is within this method's error, so it may not be stable at all. In the study in r²SCAN, but for the move of the valence-band top to HSE06's, the last hole at a charge of +2 is bound hardly more deeply, if at all, than one that traps itself in the perfect crystal, which gains 0.55 eV with its self-interaction avoided. So it may belong or pass to the host, and that charge may not be stable. In our tests on oxides of Zn, Cd or main-group metals, DD-RSH-CAM's gap was usually wider than the measured one, in nine of them by 0.7 eV on average. So this gap may be too wide, and levels may lie nearer one edge or both than is given.", "The search didn't go past a charge of +2, at which two O are bonded to each other. Such a state can often take a further hole, so a higher charge may be stable.", "At a charge of +2, some of the holes are in a bond between the host's own O atoms. In DD-RSH-CAM the lowest such bond that we found in the perfect crystal, calculated likewise, has its own level (+2/0) 1.58 eV above the valence-band top. To move two of the defect's holes into one far away would cost 0.36 eV at +2."]}, "run_times": ["HSE06 single point, with a search for lower states, in our DFT code, 2 runs (60 atoms): 315 to 521 s each on 8 vCPUs (AMD EPYC, Intel Xeon).", "HSE06 relaxation, with a search for lower states, in our DFT code, 7 runs (60 atoms): 194 to 1,284 s each on 8 vCPUs (AMD EPYC, Intel Xeon).", "HSE06 band edges of the host in our DFT code (5 atoms): 12 s on 16 vCPUs (AMD EPYC).", "HSE06 relaxation of the host's own cell in our DFT code (5 atoms): 23 s on 8 vCPUs (AMD EPYC).", "HSE06 band edges of the host in our DFT code (5 atoms): 26 s on 8 vCPUs (AMD EPYC).", "DD-RSH-CAM single point, with a search for lower states, in our DFT code, 2 runs (60 atoms): 382 to 1,587 s each on 8 vCPUs (AMD EPYC, Intel Xeon).", "DD-RSH-CAM relaxation, with a search for lower states, in our DFT code, 7 runs (60 atoms): 399 to 3,026 s each on 8 vCPUs (AMD EPYC, Intel Xeon).", "DD-RSH-CAM band edges of the host in our DFT code (5 atoms): 14 s on 16 vCPUs (AMD EPYC).", "DD-RSH-CAM relaxation of the host's own cell in our DFT code (5 atoms): 40 s on 8 vCPUs (Intel Xeon).", "DD-RSH-CAM band edges of the host in our DFT code (5 atoms): 98 s on 8 vCPUs (Intel Xeon).", "HSE06 single point of a reference in our DFT code, 2 runs (2 to 4 atoms): 34 to 67 s each on 8 vCPUs (AMD EPYC).", "r²SCAN single point, with a search for lower states, in our DFT code, 5 runs (60 atoms): 45 to 255 s each on 8 vCPUs (AMD EPYC, Intel Xeon).", "r²SCAN single point of a reference in our DFT code, 2 runs (2 to 4 atoms): 5 to 11 s each on 8 vCPUs (AMD EPYC).", "G₀W₀ of the host in our DFT code (5 atoms): 14 s on 16 vCPUs (AMD EPYC).", "G₀W₀ of a doped supercell in our DFT code, 2 runs (60 atoms): 211 to 216 s each on 16 vCPUs (Intel Xeon)."]}